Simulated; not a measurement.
{"formula": "BaNi9P5", "space_group": "P6_3/mmc", "property": "surface energy and work function", "of": {"face": "(0 0 0 1)", "terminations": ["Ba, with P at 0.66 Å beneath it as cut", "P, with 3 Ni at 0.50 Å beneath it as cut"]}, "method": {"name": "r²SCAN on a slab", "program": "dft", "known_error": "In our r²SCAN tests, work functions were 0.2 eV too low on average and up to 0.7 (37 faces of 16 crystals), and five elements' mean surface energies within 21% of measurement; compounds' are untested."}, "notes": ["The slab has no spin, so any moment that Ni would take up at the face is left out.", "The surface stress is rough: in our test on one face of a metal, it went from 0.8 to 1.9 N/m with the mesh and the thickness.", "The cut breaks 16.6 Ni–P (2.34 Å), 8.3 Ba–P (3.34 Å) and 8.3 Ni–Ni (2.46 Å) bonds per nm², for the two new faces together.", "The slab's two sides differ, so its energy and stress are their means, and any pair of numbers is in the order of the terminations.", "The slab is bare and stoichiometric. A learned potential (PET-OMat) chose its cut and starting positions, from which r²SCAN relaxed it, with its middle held. A reconstruction may have been missed, and no other thickness was tried."], "structure": {"cell": {"a": 6.469, "c": 10.806}, "sites": [["Ba", "2a", 0, 0, 0], ["Ni", "6h", 0.2033, 0.4066, 0.25], ["Ni", "12k", 0.4643, 0.9286, 0.6077], ["P", "4f", "1/3", "2/3", 0.0609], ["P", "6h", 0.8245, 0.649, 0.25]], "relaxed_in": "r²SCAN", "starting_structure": "a calculated one from the Materials Project", "slab": {"atoms": 30, "thickness_A": 10.8, "surface_cell": {"a": 6.47, "b": 6.47, "gamma": 120.0}}}, "values": {"mean_surface_energy_J_per_m2": 1.47, "work_function_eV": [2.34, 4.97], "mean_tensile_surface_stress_averaged_over_directions_N_per_m": 0.3, "outer_atoms_move_out_from_slab_middle_A": [{"Ba": -0.07}, {"P": -0.3}]}, "ground_state": {"method": "r²SCAN", "program": "dft", "energy_above_hull_meV_per_atom": 0, "magnetic_order": "none"}, "notes_on_the_results": {"notes": ["Another cut of this face gives 1.44 J/m²."]}, "run_times": {"this_property": ["The learned potential PET-OMat, first guess at the structure, which DFT may not use (30 atoms): 8 s on 4 vCPUs (AMD EPYC).", "The learned potential PET-OMat, screening and relaxations of candidate slabs, 4 runs: from 65 s (at most 112 atoms, 1 face) to 3.6 min (at most 152 atoms, 8 faces) on 16 vCPUs (Intel Xeon), summing to 7.8 min.", "r²SCAN relaxation in a fixed cell, 7 runs (cell with vacuum): from 32 s (30 atoms, 36 k-points, 4 steps) to 6.9 min (90 atoms, 18 k-points, 5 steps) on 16 vCPUs (Intel Xeon), summing to 22 min.", "r²SCAN single point, 11 runs: from 33 s (30 atoms, 486 k-points) to 14 min (90 atoms, 45 k-points, cell with vacuum) on 16 vCPUs (Intel Xeon), summing to 43 min.", "Together these used 20 vCPU-hours.", "These runs were for 7 cuts of its faces together."]}}